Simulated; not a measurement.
{"series": "P in place of Al at the grain boundaries of NiAl (CsCl type)", "what_changes": "the boundary", "about": "These values are gathered from the members' own records, and the series may have further members that aren't given here. A pair of members is compared in the methods that have both. The methods disagree on it if two put it in opposite orders, each by more than any stated margin, and it's otherwise too close to tell if one is within that margin. Signs are counted likewise. A percentage is null where the mean size is within the margin. Agreement between methods doesn't show that they're right.", "quantities": [{"quantity": "segregation energy, in eV: the guest's lowest form at the boundary less its lowest in the bulk, so negative where it's bound", "methods_and_checks": ["r²SCAN relaxations, from a learned potential's search, with the other methods as single points on those structures, scaled to their own lattices. They're at 0 K, with one guest in a small periodic cell. A guest is kept to its named sort of site, in the bulk too, though it may prefer another. In our tests on 6 cases in conducting compounds, twice the area moved the lowest segregation energy by 0.03 eV on average (3% of the mean size, and at most 0.05 eV), and the change in the work of separation by 0.02 eV on average (2% of the mean size, and at most 0.03 eV). Harder searches on other potentials found a form over 0.05 eV lower, in the bulk or at the boundary, in 1 of 20 random cases, and on the faces in 1 of 20. The wider cells were of NiAl, RuAl and TiN, the searches were in those, ZrN and TaN, and neither had a silicide or an antisite. Too few measurements could be compared to pass or fail our segregation energies in conducting compounds. Against the only one, a loosely measured free energy in NiAl, r²SCAN bound the guest too strongly, by 438% of the measured size."], "members": [{"member": "Σ3 (112)[1-10] symmetric tilt boundary", "r²SCAN": -0.39, "PBEsol": -0.36, "RPBE": -0.38}, {"member": "Σ3 (111)[1-10] symmetric tilt boundary", "r²SCAN": -0.61, "PBEsol": -0.52, "RPBE": -0.54}, {"member": "Σ7 (321)[-111] symmetric tilt boundary", "r²SCAN": -1.02, "PBEsol": -0.93, "RPBE": -0.89}, {"member": "Σ5 (210)[001] symmetric tilt boundary", "r²SCAN": -1.06, "PBEsol": -0.91, "RPBE": -0.95}, {"member": "Σ9 (221)[1-10] symmetric tilt boundary", "r²SCAN": -1.03, "PBEsol": -0.91, "RPBE": -0.93}, {"member": "Σ5 (310)[001] symmetric tilt boundary", "r²SCAN": -0.84, "PBEsol": -0.72, "RPBE": -0.77}], "agreement": {"margin": 0.05, "all methods": {"on_each_member's_sign": {"agree": 6, "disagree": 0}, "on_each_pair's_order": {"agree": 12, "disagree": 0, "too_close_to_tell": 3}}, "PBEsol against r²SCAN": {"on_each_member's_sign": {"agree": 6, "disagree": 0}, "on_each_pair's_order": {"agree": 12, "disagree": 0, "too_close_to_tell": 3}, "mean_difference": 0.1, "mean_absolute_difference_as_percent_of_the_mean_size": 12.1, "mean_absolute_difference_in_changes_between_members_as_percent_of_their_mean_size": 15.0}, "RPBE against r²SCAN": {"on_each_member's_sign": {"agree": 6, "disagree": 0}, "on_each_pair's_order": {"agree": 12, "disagree": 0, "too_close_to_tell": 3}, "mean_difference": 0.0817, "mean_absolute_difference_as_percent_of_the_mean_size": 9.9, "mean_absolute_difference_in_changes_between_members_as_percent_of_their_mean_size": 15.7}}}, {"quantity": "change in the ideal work of separation, in eV for each guest, when the boundary is parted into two free faces, with the guest in its lowest form on or just under either face", "methods_and_checks": ["r²SCAN relaxations, from a learned potential's search, with the other methods as single points on those structures, scaled to their own lattices. They're at 0 K, with one guest in a small periodic cell. A guest is kept to its named sort of site, in the bulk too, though it may prefer another. In our tests on 6 cases in conducting compounds, twice the area moved the lowest segregation energy by 0.03 eV on average (3% of the mean size, and at most 0.05 eV), and the change in the work of separation by 0.02 eV on average (2% of the mean size, and at most 0.03 eV). Harder searches on other potentials found a form over 0.05 eV lower, in the bulk or at the boundary, in 1 of 20 random cases, and on the faces in 1 of 20. The wider cells were of NiAl, RuAl and TiN, the searches were in those, ZrN and TaN, and neither had a silicide or an antisite. Too few measurements could be compared to pass or fail our changes to cohesion in conducting compounds. r²SCAN had the right sign for 0 of 2 guests that mechanical tests find to strengthen NiAl's boundaries, or for 2 of 2 with the guest left where the cut finds it. No other compound was checked."], "members": [{"member": "Σ3 (112)[1-10] symmetric tilt boundary", "r²SCAN": -1.35, "PBEsol": -1.11, "RPBE": -1.24}, {"member": "Σ3 (111)[1-10] symmetric tilt boundary", "note": "So its faces are metastable, and the value of a guest that disturbs them is unsure by up to about 0.7 eV.", "r²SCAN": -1.24, "PBEsol": -1.12, "RPBE": -1.1}, {"member": "Σ7 (321)[-111] symmetric tilt boundary", "r²SCAN": -0.76, "PBEsol": -0.59, "RPBE": -0.78}, {"member": "Σ5 (210)[001] symmetric tilt boundary", "note": "In r²SCAN, on the faces, the cell without the guest is magnetic, which may be an artefact.", "r²SCAN": -1.01, "PBEsol": -0.85, "RPBE": -1.01}, {"member": "Σ9 (221)[1-10] symmetric tilt boundary", "r²SCAN": -1.21, "PBEsol": -1.05, "RPBE": -0.99}, {"member": "Σ5 (310)[001] symmetric tilt boundary", "note": "In r²SCAN, on the faces, the cell without the guest is magnetic, which may be an artefact.", "r²SCAN": -1.35, "PBEsol": -1.11, "RPBE": -1.3}], "agreement": {"margin": 0.05, "all methods": {"on_each_member's_sign": {"agree": 6, "disagree": 0}, "on_each_pair's_order": {"agree": 10, "disagree": 0, "too_close_to_tell": 5}}, "PBEsol against r²SCAN": {"on_each_member's_sign": {"agree": 6, "disagree": 0}, "on_each_pair's_order": {"agree": 11, "disagree": 0, "too_close_to_tell": 4}, "mean_difference": 0.182, "mean_absolute_difference_as_percent_of_the_mean_size": 15.8, "mean_absolute_difference_in_changes_between_members_as_percent_of_their_mean_size": 21.3}, "RPBE against r²SCAN": {"on_each_member's_sign": {"agree": 6, "disagree": 0}, "on_each_pair's_order": {"agree": 12, "disagree": 0, "too_close_to_tell": 3}, "mean_difference": 0.0833, "mean_absolute_difference_as_percent_of_the_mean_size": 7.8, "mean_absolute_difference_in_changes_between_members_as_percent_of_their_mean_size": 42.0}}}]}